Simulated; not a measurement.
{"title": "A matched pair for the selective deposition of Ru: Ru(tmm)(CO)₃, with BuSH as the inhibitor, on NiAl(110) and on SiO₂", "precursor": "Ru(tmm)(CO)₃ [tricarbonyl(trimethylenemethane)ruthenium]", "inhibitor": "BuSH [butanethiol]", "series": ["Selective deposition: Ru(tmm)(CO)₃ [tricarbonyl(trimethylenemethane)ruthenium], after BuSH [butanethiol], on two surfaces. The first is each member in turn, and the second is amorphous SiO₂ with 4.1 OH per nm²"], "method": "Plane-wave PAW DFT, on periodic slabs. Learned potentials quenched any glass and proposed the poses and paths, and r²SCAN+rVV10 refined the lowest, so it gives the structures, bond lengths and charges. The other functionals' energies are single points on those structures, with hybrids only where the slab has a gap. A lower pose or path may exist, and only a few sorts of first reaction were searched. On a layer those were up to three sorts at what is left of the surface, and one attack on the inhibitor.", "known_errors": "Such calculations failed our test of whether they predict a measured selectivity. A kinetic rule, which we fixed beforehand, turned their energies into a call of growth on one surface, on the other, or with no selectivity. It was right for 22 of 50 published cases (44%), where always saying “no selectivity” is right for 25. Of the 25 selective cases it got 6 and had 3 backwards, and it called 9 of the other 25 selective. Where all the functionals agreed it was right for 19 of 38. On 24 further cases it got 11, as does that same guess. This tests the slabs, the energies and that rule together, and says nothing of any one energy's accuracy. The simpler comparisons of rates that are given here weren't tested themselves, and neither they nor the methods' agreement should be read as a forecast of whether or where a film grows. Each surface is one small, ideal patch, which is taken to stay as it is. A rate is that of the most reactive site that was found, however scarce, so a face with few such sites can seem as reactive as one with many. Steps, grain boundaries, dirt, later reactions, the precursor's decomposition in the gas and the growth of nuclei are left out, so a ratio of first steps' rates isn't a film's selectivity. This method's transition states missed our check against measurements: r²SCAN+rVV10 put 18 of 19, mostly of small molecules on silicon and metals, lower against the gas than experiments do, and was off by 0.38 eV on average (76% of their mean size, or 3.7 decades in a rate at 250 °C), and rev-vdW-DF2 by 0.30 eV (59%). A second check judged r²SCAN+rVV10's mean errors by pass marks that we fixed beforehand. Its measurements are mostly of small molecules, and its desorptions mostly of weakly bound ones, near 200 K. The 55 free-energy barriers to desorption from metals were 22% off, mostly too high, which passes, but is no better than guessing one value for all (rev-vdW-DF2 was 30% off, mostly too low, and misses). Without Au and Ag r²SCAN+rVV10's error is 32%, which would miss. The 31 on bare oxides and graphite were 18% off, which passes (rev-vdW-DF2 was 29% off, and misses). The 20 prefactors of desorption were 1.5 decades off, mostly too high, which only just passes, but is no better than guessing one value for all. The 16 free-energy barriers to a first reaction on metals were 26% off, mostly too low, which misses (rev-vdW-DF2 was 26% off, mostly too low, and misses). The 14 free-energy barriers to a layer's decomposition on metals were 51% off, mostly too high, which misses, and is no better than guessing one value for all (rev-vdW-DF2 was 50% off, and misses). The worst was four times too high, in a perfect layer that left its fragments no free site, and 3 more layers gave no value. The 10 chances that a precursor reacts at a collision were 4.2 decades off, too high in 8, which misses, and is no better than guessing one value for all (rev-vdW-DF2 was 4.0 decades off, too high in 8, and misses). About half of those references are our estimates from the dose that saturates a face, whereas the calculation is for its best site. The 12 chances that H₂ or CH₄ reacts at a collision with a metal were 1.6 decades off, too high in 12, which passes (rev-vdW-DF2 was 1.0 decades off, too high in 10, and passes). The 43 full layers' densities were 27% off, which misses. On metals the outcome was right for 42 of 43 molecules that react on heating, and 18 of 27 that leave whole, which misses. Another 5 of its slowest cases hadn't ended. No rate was checked for a precursor of Mo, Ru or Hf, on a native oxide, or for any precursor on a layer. The SiO₂ slab isn't in its lowest form. The values here count from the slab as it was prepared, unless they say otherwise.", "definitions": "Energies are electronic ones, in eV, with no zero-point term. A binding energy, a top and a reaction energy count from the surface and the molecule apart, and are negative where they lie lower. A reaction's top is its highest saddle, or what stands in for one, and its products may lie higher still. Its barrier is that top above the whole molecule's bound state, as it's given. No barrier was searched between that state and the gas or a path's start, so the desorption barrier is taken as the binding's size. A reaction's values are those of the site where its path was followed, and its product may lie lower at another. A table of the fastest reaction's rates takes each method's own fastest at each temperature. But on a layer each reaction's way in from the gas was followed too, and gives the top where it's the harder step. A layer's loss counts from the intact layer, with any co-reactant apart. It's that of one of the better-held molecules, so a weaker one may go sooner, and the last ones later. A method that has no value for it is given r²SCAN+rVV10's in the fates. Those and the uptakes are a freshly dosed layer's, before any co-reactant. A star marks what is bound to the surface, and ·H a molecule or ligand that has taken up a hydrogen.", "rates": {"about": "Rates are by transition-state theory, from each named method's energies on r²SCAN+rVV10's structures, with a value for each temperature. The spread is the range of the methods' logarithms. rev-vdW-DF2 and optB88-vdW are close kin, so their agreement shows little. Gases are ideal, with their translation, rigid rotation, symmetry number and spin. Calculated vibrations are r²SCAN+rVV10's harmonic ones, of the whole molecule and of the surface's light atoms that it engages. A small imaginary one counts as real, and any under 50 cm⁻¹ is raised to that. Estimated vibrations come from a rule of ours, which turns a gas's rigid motions into soft vibrations and is fitted to calculated ones, so their prefactors are only typical ones. On 919 calculated states, most of them outside that fit, it misses the free energy's thermal part by 12% on average (about 13-fold in a rate at 280 °C), and by far more with bulky ligands, so it's shifted to match a like calculated state where there is one. For a bulky precursor that is bonded or reacting on an insulator's layer, that shift instead comes from fits of ours to how tightly its structure is held, made on about 4,000 calculated states. With each face left out in turn, they miss those states' thermal part by 5% on average (about threefold in a rate at 250 °C). They're less sure in the most crowded states, and at a top that is no saddle. On a conductor's layer the same fits are used, and are less sure, since they were made on insulators. They're corrected there by half of their mean miss on the clean face, for that precursor or else for others. Every site is taken to cover 0.2 nm², to match the calculated one, to ignore its neighbours and to trap each molecule that strikes it while it's empty. Desorption follows from that by detailed balance. “At once” marks a constant over kT/h, about 10¹³ s⁻¹, where this theory fails and no spread is given. A reaction's rate is how fast an unreacted site is converted for good, if that were its only reaction. A product can fall back until its by-product leaves, or until a further step uses it up, which is assumed to take a second. Only the time that a site spends unreacted is counted, so a rate can exceed that step's. An H atom that splits off an arriving molecule on a metal is assumed not to return. The rate includes the wait for a molecule, so it can't exceed the collisions, and methods that all reach that limit may still differ on the barrier. Tunnelling, other conformers and a weakly bound molecule's free gliding are left out, so the spread isn't the whole error. These are single steps on an ideal face, and not rates of growth.", "celsius": [150, 250, 350], "pressures_Pa": {"precursor": 10, "inhibitor": 100}}, "surfaces": {"NiAl(110)": {"is": "bare NiAl(110)", "work_function_eV": {"r²SCAN+rVV10": 4.87}}, "SiO₂": {"is": "amorphous SiO₂ with 4.1 OH per nm²", "note": "This is one patch of 1.5 nm² of one glass, whose sites differ from each other and from other patches'. It has strained small rings, and hollows about 5 Å deep.", "its_form_here": "These are the values of another form of the surface, 0.02 eV below the prepared one in r²SCAN+rVV10, to which it relaxed once a molecule was taken off.", "slab's_band_edges_from_the_vacuum_eV": {"r²SCAN+rVV10": {"highest_filled": -7.92, "lowest_empty": -1.73}, "HSE06-D3(BJ)": {"highest_filled": -8.86, "lowest_empty": -1.55}}}}, "precursor_on_the_clean_surfaces": {"NiAl(110)": {"cell": "0.92 nm², 64 atoms before the gas, 3×3 k-points and 540 eV", "doubts": ["Some of these results are doubtful; see the notes after them."], "whole_molecule": {"held_by": "4 bonds between its C and the face's Ni, 1 bond between its O and the face's Al, 2 bonds between its Ru and the face's Al, 2 bonds between its C and the face's Al and 2 bonds between its Ru and the face's Ni", "shortest_distances_Å": {"its C to the face's Ni": 1.84, "its O to the face's Al": 1.97, "its Ru to the face's Al": 2.71}, "its_most_stretched_bond": "Ru–C, by 50%", "bader_charge_of_the_bound_molecule_e": -1.97, "binding_energy_eV": {"r²SCAN+rVV10": -1.71, "rev-vdW-DF2": -1.21, "optB88-vdW": -1.05, "spread": "0.66 eV (39%)"}, "vibrations": "calculated", "desorption": {"log10_prefactor_per_second_at_250_C": 19.4, "log10_rate_constant_per_second": {"r²SCAN+rVV10": [-1.1, 2.9, 5.5], "rev-vdW-DF2": [4.9, 7.7, 9.6], "optB88-vdW": [6.7, 9.2, 10.8], "spread": [7.8, 6.3, 5.3]}}}, "fastest_reaction_by_r²SCAN+rVV10_at_250_C": {"equation": "Ru(tmm)(CO)₃ → C₇H₅O₃Ru* + H*, by C–H scission", "doubts": ["Some of these results are doubtful; see the notes after them."], "sort": "scission of one of its C–H bonds", "lengths_at_its_top_Å": {"C–H, parting": 1.82}, "bader_charge_of_the_gas's_atoms_at_its_end_e": -2.91, "reaction_energy_eV": {"r²SCAN+rVV10": -1.42, "rev-vdW-DF2": -0.85, "optB88-vdW": -0.65, "spread": "0.77 eV (54%)"}, "vibrations": "calculated and estimated", "log10_prefactor_per_second_at_250_C": 13.4, "notes_on_the_results": {"doubts": ["By r²SCAN+rVV10 at 250 °C its H could return within a second, so its rate holds only if that H is carried off.", "Its reaction energy is that of a lower form of the product, to which no way was calculated."]}}, "other_reactions": [{"equation": "Ru(tmm)(CO)₃ → Ru(CO)₃* + tmm*", "doubts": ["Some of these results are doubtful; see the notes after them."], "r²SCAN+rVV10": {"reaction_energy_eV": -1.88}, "notes_on_the_results": {"doubts": ["One of its bonds parts where no saddle was located, so its saddle is that of another stage.", "Its saddle is very loose, or another motion's.", "Its reaction energy is that of a lower form of the product, to which no way was calculated."]}}, {"equation": "Ru(tmm)(CO)₃ → Ru(tmm)(CO)₂* + CO*", "doubts": ["Some of these results are doubtful; see the notes after them."], "r²SCAN+rVV10": {"reaction_energy_eV": -2.06}, "notes_on_the_results": {"doubts": ["Another proposed path, which might be lower, came to nothing in DFT.", "Its reaction energy is that of a lower form of the product, to which no way was calculated."]}}], "notes_on_the_results": {"doubts": ["The bound molecule has a bond far longer than in the gas (Ru–C, by 50%), so it's only loosely called whole. Its binding, and the barriers that count from it, are those of a molecule that has already opened or partly come apart."]}}, "SiO₂": {"cell": "1.45 nm², 101 atoms before the gas, 1×1 k-points and 540 eV", "whole_molecule": {"held_by": "1 hydrogen bond between its O and the face's H", "shortest_distances_Å": {"its O to the face's H": 2.04}, "bader_charge_of_the_bound_molecule_e": 0.04, "binding_energy_eV": {"r²SCAN+rVV10": -0.86, "rev-vdW-DF2": -0.73, "optB88-vdW": -1.06, "HSE06-D3(BJ)": -0.93, "ωB97M-V": -0.89, "spread": "0.33 eV (38%)"}, "vibrations": "calculated", "desorption": {"log10_prefactor_per_second_at_250_C": 17.6, "log10_rate_constant_per_second": {"r²SCAN+rVV10": [8.8, 10.5, 11.6], "rev-vdW-DF2": [10.3, 11.7, 12.7], "optB88-vdW": [6.3, 8.5, 9.9], "HSE06-D3(BJ)": [7.9, 9.8, 11.0], "ωB97M-V": [8.4, 10.2, 11.4], "spread": [4.0, 3.2, 2.8]}}}, "fastest_reaction_by_r²SCAN+rVV10_at_250_C": {"equation": "O–H* + Ru(tmm)(CO)₃ → O–Ru(CO)₃(tmm·H)*", "doubts": ["Some of these results are doubtful; see the notes after them."], "sort": "addition of the face's O–H to its tmm ligand and its Ru", "lengths_at_its_top_Å": {"O–H, parting": 1.51, "H–C, forming": 1.3, "Ru–O, forming": 3.41}, "bader_charge_of_the_gas's_atoms_at_its_end_e": 0.73, "reaction_energy_eV": {"r²SCAN+rVV10": -1.23, "rev-vdW-DF2": -1.05, "optB88-vdW": -1.39, "HSE06-D3(BJ)": -1.19, "ωB97M-V": -1.33, "spread": "0.34 eV (28%)"}, "vibrations": "calculated", "log10_prefactor_per_second_at_250_C": 12.0, "notes_on_the_results": {"doubts": ["By r²SCAN+rVV10 at 250 °C its product mostly falls back, so its rate rests on the assumed further step, and would be higher if that is quicker.", "Its reaction energy is that of a lower form of the product, to which no way was calculated."]}}, "other_reactions": [{"equation": "Ru(tmm)(CO)₃ → Ru(tmm)(CO)₂* + CO", "doubts": ["Some of these results are doubtful; see the notes after them."], "r²SCAN+rVV10": {"reaction_energy_with_the_by_product_in_the_gas_eV": 0.93}, "notes_on_the_results": {"doubts": ["Its saddle is very loose, or another motion's."]}}]}}, "inhibitor_on_the_clean_surfaces": {"NiAl(110)": {"cell": "0.92 nm², 64 atoms before the gas, 3×3 k-points and 510 eV", "whole_molecule": {"held_by": "1 bond between its S and the face's Ni", "shortest_distances_Å": {"its S to the face's Ni": 2.24}, "bader_charge_of_the_bound_molecule_e": 0.02, "binding_energy_eV": {"r²SCAN+rVV10": -0.97, "rev-vdW-DF2": -0.83, "optB88-vdW": -0.86, "spread": "0.14 eV (14%)"}, "vibrations": "calculated", "desorption": {"log10_prefactor_per_second_at_250_C": 17.7, "log10_rate_constant_per_second": {"r²SCAN+rVV10": [7.3, 9.3, 10.6], "rev-vdW-DF2": [8.9, 10.6, 11.7], "optB88-vdW": [8.6, 10.3, 11.5], "spread": [1.6, 1.3, 1.1]}}}, "fastest_reaction_by_r²SCAN+rVV10_at_250_C": {"equation": "BuSH → SBu* + H*, by S–H scission", "doubts": ["Some of these results are doubtful; see the notes after them."], "sort": "scission of its S–H bond", "lengths_at_its_top_Å": {"S–H, parting": 1.51}, "bader_charge_of_the_gas's_atoms_at_its_end_e": -1.23, "vibrations": "calculated and estimated", "log10_prefactor_per_second_at_250_C": 12.9, "notes_on_the_results": {"doubts": ["Its top has no imaginary vibration among the atoms that were moved, so it's very flat, or needs more of the face to move.", "Its reaction energy is that of a lower form of the product, to which no way was calculated."]}}, "other_reactions": [{"equation": "BuSH → SH* + C₄H₉*", "doubts": ["Some of these results are doubtful; see the notes after them."], "notes_on_the_results": {"doubts": ["Its reaction energy is that of a lower form of the product, to which no way was calculated."]}}]}, "SiO₂": {"cell": "1.45 nm², 101 atoms before the gas, 1×1 k-points and 540 eV", "whole_molecule": {"held_by": "2 hydrogen bonds between its S and the face's H", "shortest_distances_Å": {"its S to the face's H": 2.17}, "bader_charge_of_the_bound_molecule_e": 0.09, "binding_energy_eV": {"r²SCAN+rVV10": -0.94, "rev-vdW-DF2": -0.9, "optB88-vdW": -1.14, "HSE06-D3(BJ)": -1.03, "ωB97M-V": -0.94, "spread": "0.24 eV (26%)"}, "vibrations": "calculated", "desorption": {"log10_prefactor_per_second_at_250_C": 17.4, "log10_rate_constant_per_second": {"r²SCAN+rVV10": [7.6, 9.5, 10.8], "rev-vdW-DF2": [8.1, 9.9, 11.1], "optB88-vdW": [5.2, 7.5, 9.1], "HSE06-D3(BJ)": [6.5, 8.6, 10.0], "ωB97M-V": [7.6, 9.5, 10.8], "spread": [2.9, 2.4, 2.0]}}}, "fastest_reaction_by_r²SCAN+rVV10_at_250_C": {"equation": "OH* + BuSH → SBu* + H₂O", "sort": "condensation of its S–H with the face's O–H group", "lengths_at_its_top_Å": {"S–H, parting": 1.68, "Si–O, parting": 1.74, "H–O, forming": 1.16, "Si–S, forming": 2.47}, "desorption_barrier_of_the_by_product_eV": {"r²SCAN+rVV10": 0.2, "rev-vdW-DF2": 0.06, "optB88-vdW": 0.13, "HSE06-D3(BJ)": 0.06, "ωB97M-V": 0.17, "spread": "0.14 eV (70%)"}, "vibrations": "calculated", "log10_prefactor_per_second_at_250_C": 11.9}, "other_reactions": [{"equation": "BuSH → SBu* + H*, by S–H scission, opening one of the face's Si–O bonds", "notes_on_the_results": {"doubts": ["At 250 °C its product mostly falls back.", "A path with a saddle 0.12 eV lower was passed over, for its poorer product or its other stages."]}}]}}, "inhibitor_layers": {"NiAl(110)": {"form": "a layer of C₄H₉S from BuSH, held by S–Ni bonds (BuSH → C₄H₉S* + ½ H₂)", "molecules_in_the_cell": 6, "molecules_per_nm2": 6.5, "height_Å": 7.5, "bonds_to_the_face": {"S–Ni": {"for_each_molecule": 1.3, "mean_Å": 2.26}, "S–Al": {"for_each_molecule": 1.7, "mean_Å": 2.51}}, "share_of_the_face_hidden_from_above": 1.0, "widest_opening_from_above_Å": 0.0, "widest_opening_with_one_missing_Å": 1.6, "energy_of_adding_the_first_eV": {"r²SCAN+rVV10": -1.53, "rev-vdW-DF2": -1.3, "optB88-vdW": -1.29, "spread": "0.24 eV (16%)"}, "loss_by_heat": {"equation": "C₄H₉S* → C₄H₉* + S*", "doubts": ["Some of these results are doubtful; see the notes after them."], "reaction_energy_eV": {"r²SCAN+rVV10": 0.7, "rev-vdW-DF2": 0.58, "optB88-vdW": 0.55, "spread": "0.15 eV (21%)"}, "vibrations": "calculated and estimated", "log10_rate_of_crossing_its_top_per_molecule_per_second": {"r²SCAN+rVV10": [0.8, 3.2, 4.8], "rev-vdW-DF2": [2.3, 4.4, 5.8], "optB88-vdW": [2.1, 4.2, 5.7], "spread": [1.5, 1.2, 1.0]}, "notes_on_the_results": {"doubts": ["By r²SCAN+rVV10 at 250 °C its product mostly falls back, so its rate of crossing is an upper limit on its decomposing by this path.", "In C₄H₉S* → C₄H₉* + S* nothing was followed to the gas. Its products lie where the path ended, which may be far above their lowest places. So the molecule may decompose nearly as fast as it crosses that top."]}}}, "SiO₂": {"form": "a layer of C₄H₉S from BuSH, held by S–Si bonds, in place of some of the face's OH (BuSH + OH* → C₄H₉S* + H₂O)", "molecules_in_the_cell": 5, "molecules_per_nm2": 3.4, "height_Å": 3.5, "bonds_to_the_face": {"S–Si": {"for_each_molecule": 1.0, "mean_Å": 2.11}}, "share_of_the_face_hidden_from_above": 0.94, "widest_opening_from_above_Å": 1.6, "widest_opening_with_one_missing_Å": 2.4, "face's_protons_left_in_the_cell": {"O–H": 1}, "energy_of_adding_the_first_eV": {"r²SCAN+rVV10": 0.24, "rev-vdW-DF2": 0.19, "optB88-vdW": 0.06, "HSE06-D3(BJ)": 0.06, "ωB97M-V": 0.2, "spread": "0.18 eV (75%)"}, "notes_on_the_results": {"doubts": ["By r²SCAN+rVV10 this form wouldn't be taken up in 100 s at 100 Pa and then stay for a second, between 100 and 300 °C, so the layer may not form.", "At 200 °C, with the inhibitor at 100 Pa and what it gives off at 0.1 Pa, this layer's free energy is about 1.7 eV a cell above that of the clean face, by r²SCAN+rVV10 and a lone molecule's thermal terms. So it would fill only with more of the inhibitor, or less of that gas."]}}}, "precursor_on_a_full_layer": {"NiAl(110)": {"note": "These take the layer as given, though r²SCAN+rVV10 doesn't show it to stay at 150 or 250 or 350 °C.", "cell": "0.92 nm², with 148 atoms in the slab and its layer, 2×2 k-points and a cutoff of 540 eV", "not_searched": ["The clean face's reaction Ru(tmm)(CO)₃ → Ru(tmm)(CO)₂* + CO* wasn't searched here."], "whole_molecule": {"held_by": "no bond or hydrogen bond, going by distances", "shortest_distances_Å": {"its C to an inhibitor's H": 2.79}, "height_of_its_Ru_above_the_undisturbed_layer's_highest_heavy_atom_Å": 4.0, "bader_charge_of_the_bound_molecule_e": -0.01, "binding_energy_eV": {"r²SCAN+rVV10": -0.32, "rev-vdW-DF2": -0.26, "optB88-vdW": -0.42, "spread": "0.16 eV (50%)"}, "vibrations": "estimated", "desorption": {"log10_rate_constant_per_second": {"r²SCAN+rVV10": ["at once", "at once", "at once"], "rev-vdW-DF2": ["at once", "at once", "at once"], "optB88-vdW": ["at once", "at once", "at once"]}}}}, "SiO₂": "It wasn't calculated, since this layer isn't shown to stay at any of these temperatures, by any of the methods."}, "precursor_on_a_layer_with_one_molecule_missing": {"NiAl(110)": {"note": "These take the layer as given, though r²SCAN+rVV10 doesn't show it to stay at 150 or 250 or 350 °C.", "cell": "0.92 nm², with 134 atoms in the slab and its layer, 2×2 k-points and a cutoff of 540 eV", "not_searched": ["The clean face's reaction Ru(tmm)(CO)₃ → Ru(tmm)(CO)₂* + CO* wasn't searched here."], "whole_molecule": {"held_by": "no bond or hydrogen bond, going by distances", "shortest_distances_Å": {"its O to an inhibitor's H": 2.6}, "height_of_its_Ru_above_the_undisturbed_layer's_highest_heavy_atom_Å": 2.0, "bader_charge_of_the_bound_molecule_e": -0.02, "binding_energy_eV": {"r²SCAN+rVV10": -0.52, "rev-vdW-DF2": -0.45, "optB88-vdW": -0.72, "spread": "0.27 eV (52%)"}, "vibrations": "estimated", "desorption": {"log10_rate_constant_per_second": {"r²SCAN+rVV10": [12.7, "at once", "at once"], "rev-vdW-DF2": ["at once", "at once", "at once"], "optB88-vdW": [10.3, 11.7, 12.6]}}}, "notes_on_the_results": {"doubts": ["The search met a form of the layer that lies 0.23 eV below the one that it was given, and its energies count from that."]}}, "SiO₂": "It wasn't calculated, since this layer isn't shown to stay at any of these temperatures, by any of the methods."}, "comparison": {"about": "These are calculated steps on ideal slabs, and no forecast of whether or where a film grows, even where the methods agree. A rule that we built on such steps called 22 of 50 published cases of selective deposition rightly (44%), where always saying “no selectivity” gets 25. What follows comes from the same states as the rates above. The precursor's uptake is how often an empty site gains it for at least a second. Where the bound molecule stays that long, every collision is assumed to count, less any that a calculated saddle before that state turns back. Otherwise it's the collisions times the chance of its likeliest reaction that leaves its central atom there. It has a range where a product can fall back or carry that atom off, or where the whole molecule, if it ignored its neighbours, would fill most sites but leaves within a second, as the further step that uses that state up takes a second or no time. Where r²SCAN+rVV10 has a by-product leave within that second, its calculated exit is the further step, and gives no range. By our own criterion the inhibitor stays where a lone molecule takes the layer's form within 100 s at 100 Pa, and then can't return to the gas within a second. A form that loses an H to a metal, or an acidic one to a bare metallic nitride's N or a metal's adsorbed O (whose hop to the metal is assumed), stays instead unless it's over 0.2 eV uphill in free energy, with that H adsorbed or gone as H₂ at 0.1 Pa, and always where we lack the H's energy. The layer is then taken to be complete, unless heat removes one of its molecules, or takes one over the top of a scission on a metal (other than a β hydrogen's), within a second, which may only thin it, and the precursor then has no rate. Nor has it where a form that wouldn't last crosses such a top, or loses one of two fragments other than H, sooner than it returns to the gas. Otherwise, where no form stays the surface is taken to be clean, though a few molecules may still break there, and where only another form does, whose layer wasn't calculated, the precursor has no rate. A layer is full by our own cut-off on what a further molecule gains, and a missing molecule's site is as it was before the inhibitor came. Further bonds, cross-links and reactions of a molecule's leftover ligands are left out, and only a few sorts of loss were searched. A form that has given off a by-product is assumed not to return, though on a hydroxylated oxide it might, by taking a neighbouring OH's proton.", "the_inhibitor's_fate": {"NiAl(110)": {"r²SCAN+rVV10": ["thins or decomposes", "thins or decomposes", "thins or decomposes"], "rev-vdW-DF2": ["thins or decomposes", "thins or decomposes", "thins or decomposes"], "optB88-vdW": ["thins or decomposes", "thins or decomposes", "thins or decomposes"]}, "SiO₂": {"r²SCAN+rVV10": ["reacts too slowly to stay", "reacts too slowly to stay", "reacts too slowly to stay"], "rev-vdW-DF2": ["reacts too slowly to stay", "reacts too slowly to stay", "reacts too slowly to stay"], "optB88-vdW": ["reacts too slowly to stay", "reacts too slowly to stay", "reacts too slowly to stay"], "HSE06-D3(BJ)": ["reacts too slowly to stay", "reacts too slowly to stay", "reacts too slowly to stay"], "ωB97M-V": ["reacts too slowly to stay", "reacts too slowly to stay", "reacts too slowly to stay"]}}, "log10_of_the_precursor's_uptake_on_NiAl(110)_over_that_on_SiO₂": {"without the inhibitor": {"r²SCAN+rVV10": [7.6, 8.0, "7.0 to 9.6"], "rev-vdW-DF2": [8.5, "6.9 to 9.6", "5.7 to 11.0"], "optB88-vdW": [4.5, "3.9 to 5.6", "1.5 to 8.3"], "spread": [4.0, 4.1, 5.5]}}, "at_250_C": {"the inhibitor": "By r²SCAN+rVV10, on NiAl(110) the inhibitor thins or decomposes, and on SiO₂ it reacts too slowly to stay. On NiAl(110) heat breaks up a better-held molecule of the layer in very roughly 10^-3 s (C₄H₉S* → C₄H₉* + S*, +0.7 eV), though its fragments may rejoin. What that leaves can differ from the calculated gap.", "without the inhibitor": "By r²SCAN+rVV10, on NiAl(110) the precursor is taken up by reacting (Ru(tmm)(CO)₃ → C₇H₅O₃Ru* + H*, by C–H scission), at about 10^4 s⁻¹. On NiAl(110) part of that reaction's way has no calculated top, so the rate may be too high. On NiAl(110) that holds only if the H that it loses doesn't return. On SiO₂ the precursor is taken up by reacting (O–H* + Ru(tmm)(CO)₃ → O–Ru(CO)₃(tmm·H)*), at about 10^-4 s⁻¹. Its calculated uptake is at least tenfold faster on NiAl(110) by all 3 methods."}}, "run_times": {"about": "Measured hours of all the calculations that this pair draws on, most of which other records share. A card is a GPU.", "programs": ["dft", "dft", "PET-MAD-S 1.6.0", "simple-dftd3 1.7"], "r²SCAN+rVV10": {"core_hours": 1728.1}, "rev-vdW-DF2": {"core_hours": 76.76}, "optB88-vdW": {"core_hours": 94.15}, "HSE06-D3(BJ)": {"core_hours": 1.42, "card_hours": 0.14}, "ωB97M-V": {"core_hours": 5.22, "card_hours": 0.27}, "searches, and other runs": {"core_hours": 450.04, "card_hours": 0.23}}}